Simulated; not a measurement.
{"formula": "AgAlGeTe4", "space_group": "I-4", "property": "electric field gradients and quadrupole couplings", "method": {"name": "r²SCAN+rVV10", "program": "dft", "known_error": "In our tests on 74 crystals, 83 quadrupole couplings of various elements lay typically 10% from the measured ones, and within 25% four times in five, though small ones can be far off."}, "notes": ["The gradients are for atoms at rest. Vzz is the tensor's principal value of largest size. A coupling is the size of eQVzz/h, for the isotope's tabulated quadrupole moment Q (Stone, IAEA, INDC(NDS)-0833, 2021).", "Spin–orbit coupling is left out, which can move the gradients at and beside Te. In our tests it moved some heavy elements' by next to nothing, and Bi's in Bi₂Se₃ by over half.", "The remaining notes are on the crystal's structure and ground state.", "r²SCAN+rVV10 puts Cu's and Ag's filled d levels too high, so such a compound's gap is typically 0.6 to 1.1 eV too narrow, and can close.", "With spin–orbit coupling a gap in r²SCAN+rVV10 is usually too narrow, so it needn't be nearer the real one than the gap without."], "values": {"sites": {"Ag": {"Vzz_1e21_V_per_m2": 1.71, "asymmetry": 0.0}, "Al": {"Vzz_1e21_V_per_m2": 0.66, "asymmetry": 0.0, "Vzz_axis": "along c", "isotope": "27Al", "quadrupole_coupling_size_MHz": 2.36, "highest_NQR_line_MHz": 0.707}, "Ge": {"Vzz_1e21_V_per_m2": -0.35, "asymmetry": 0.0, "isotope": "73Ge", "quadrupole_coupling_size_MHz": 1.65, "highest_NQR_line_MHz": 0.276}, "Te": {"Vzz_1e21_V_per_m2": 43.3, "asymmetry": 0.71}}}, "structure": {"cell": {"a": 6.124, "c": 11.541}, "sites": [["Ag", "2a", 0, 0, 0], ["Al", "2c", 0, 0.5, 0.25], ["Ge", "2b", 0, 0, 0.5], ["Te", "8g", 0.2221, 0.2534, 0.6381]], "relaxed_in": "r²SCAN+rVV10", "starting_structure": "a calculated one, made by putting other elements into a structure from the Materials Project or the Crystallography Open Database and relaxing it with the learned potential PET-OMat"}, "ground_state": {"method": "r²SCAN+rVV10", "program": "dft", "energy_above_hull_meV_per_atom": 0, "magnetic_order": "none"}, "notes_on_the_results": {"notes": ["By Löwdin's projections, Al's p orbital along the axis of Vzz holds 0.61 electrons, and the two across it 0.63 each on average. These counts move charge from anions to cations, so they compare only between sites with like neighbours, and to about 0.03 electron. In our tests an imbalance of under 0.2 electron followed the gradient poorly."]}, "run_times": {"this_property": ["r²SCAN+rVV10 single point with electric field gradients (7 atoms, 200 k-points): 14 s on 4 vCPUs (AMD EPYC).", "r²SCAN+rVV10 single point (7 atoms, 200 k-points): 32 s on 4 vCPUs (AMD EPYC).", "Together these used 3.1 vCPU-minutes."]}}